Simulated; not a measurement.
{"formula": "CsSb(PO4)2", "space_group": "P-3", "property": "point defect", "of": {"defect": "Si on Sb's site"}, "method": {"name": "HSE06 supercell at one k-point, with the atoms held where r²SCAN left them after a search in PBEsol, and corrected for its size", "program": "VASP 6.6.1, with our DFT code for the band gap and the permittivities, and pydefect 0.10.1 for the correction", "known_error": "Only two deep acceptors' levels were checked, which were 0.06 and 0.13 eV deeper than measured; it binds localised holes less deeply than our study in r²SCAN, by up to 2 eV in the widest gaps."}, "notes": ["Charges from +1 to −1 were calculated, in a supercell of 48 atoms whose images lie 9.7 Å apart. There, at one mean-value k-point, away from Γ, VASP relaxed nine defect structures with PBEsol, and then, with r²SCAN, the best at each charge that the defect held. A relaxation stops, often at its first step in the second functional, once it is predicted to gain under 4 meV more in the first or 8 meV in the second, and that gain is counted. One that runs out of steps may have up to 50 meV left. The size correction (after Kumagai and Oba) uses a static permittivity of 6.0 to 6.7 by axis.", "Only the nearest neighbours are listed, so longer bonds may be left out.", "The remaining notes are on the crystal's structure and ground state.", "The gap in r²SCAN is typically 20 to 30% too narrow, by our tests."], "caution": "Some of these results are doubtful; see the notes after them.", "structure": {"cell": {"a": 4.851, "c": 9.269}, "sites": [["Cs", "1a", 0, 0, 0], ["Sb", "1b", 0, 0, 0.5], ["P", "2d", "1/3", "2/3", 0.3123], ["O", "2d", "1/3", "2/3", 0.1528], ["O", "6g", 0.0551, 0.3498, 0.3745]], "relaxed_in": "r²SCAN", "starting_structure": "a measured one from the Crystallography Open Database"}, "values": {"host_band_gap_eV": 5.24, "stable_charges": [0, -1], "further_charges_may_be_stable": true, "transition_levels": [{"charges": "0/-1", "above_valence_band_eV": 1.16, "below_conduction_band_eV": 4.08}]}, "ground_state": {"method": "r²SCAN", "program": "our DFT code", "energy_above_hull_meV_per_atom": 0, "magnetic_order": "none"}, "notes_on_the_results": {"notes": ["VASP then ran HSE06 on two of the defect's structures and on the perfect cell, with the atoms held. Those are the states that were stable in r²SCAN or might become so, and the hybrid hasn't tested any other charge. The valence-band top is the perfect cell's highest level, moved by r²SCAN's step from its k-point to the true top, and the gap of 5.2 eV is HSE06's by our DFT code. These values leave out spin–orbit coupling, which hardly changes the ground state's gap.", "As the Fermi level rises through the gap, the defect's charge goes from 0 to −1. (0/−1) lies 1.16 eV above the valence-band top and 4.08 eV below the conduction-band bottom. No positive state was found to be stable in the gap (but no starting structure put a second hole into the first one's distortion).", "Counting from the valence-band top, the study from r²SCAN's energies, in the same gap, has (0/−1) at 2.26 eV. That study's energy at a charge of 0 isn't plain r²SCAN's, whose self-interaction tends to spread a carrier. The trapped hole's energy is taken from its orbital, as calculated in the same structure without that carrier.", "At a charge of −1, it has 6 O at 1.77 Å, where Sb had 6 O at 1.96 Å. At a charge of 0, with one unpaired electron and 85% of the atoms' spin on two O, it has 6 O at 1.73 to 1.89 Å, where Sb had 6 O at 1.96 Å.", "With self-interaction taken out, the study in r²SCAN traps a hole 2.26 eV from the valence-band top, at a charge of 0. Methods can differ by half an eV or more on such a carrier, even on one structure.", "HSE06 often makes so wide a gap too narrow, by a few tenths of an eV or, in the widest, by over 2 eV, so levels may lie further from one edge or both than is given, and one just inside the true gap may be missed."]}, "run_times": {"this_property": ["Our DFT code, r²SCAN single point (12 atoms, 75 k-points): 6 s on 4 vCPUs (AMD EPYC).", "Our DFT code, HSE06 single point with band energies (12 atoms, 32 k-points, bands at 1 k-point): 22 s on 16 vCPUs (AMD EPYC).", "Our DFT code, r²SCAN single point with band energies (12 atoms, 144 k-points, bands at 4 k-points): 9 s on 4 vCPUs (AMD EPYC).", "Our DFT code, r²SCAN DFPT Γ-point phonons, permittivity and Born charges with their ground state (12 atoms, 75 k-points, further k-points of its own for the field's response): 21 s on 16 vCPUs (AMD EPYC).", "pydefect, finite-size charge corrections, 17 runs: 1 to 3 s each on 4 vCPUs (AMD EPYC), summing to 40 s.", "Its runs, timed or not, include those on the perfect crystal, and the semilocal search for the defect's structures."]}}